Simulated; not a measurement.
{"formula": "Sc2NiIrGa4", "space_group": "Amm2", "property": "orbital make-up of the electronic states", "method": {"name": "r²SCAN, with Löwdin's projections of the states", "program": "our DFT code", "known_error": "In our tests on 61 crystals, our DFT code and VASP agreed within 0.05 eV on a centre and 1 point on a share nine times in ten, but another choice of orbitals often changes a share by 10 to 60% of itself, and typically moves a centre by 0.1 eV, or by 0.3 for an early metal's d and 0.7 for a metal's p."}, "notes": ["Our DFT code projects the states on free atoms' orbitals, made orthogonal by Löwdin's method, and our own script averages over energy, so counts and shares are approximate.", "A shell's centre is the mean energy of the middle 80% of its filled states, over all its element's atoms, and its marks are the means around their 10% and 90% points. Its count includes its share of the bonds, so a formally empty shell has one too.", "Energies are from the Fermi level, and states are counted down to −12 eV, or −17 for Sc 3d, Ga 4s and Ga 4p. A shell may have gaps between its marks, so its centre is a mean and needn't be a level. Weight in a distant band can pull a mark far out, and the centre too.", "Densities of states are of both spins, and are converged to about 5%, except beside narrow peaks and in dips. Those at the Fermi level are averaged over about 0.1 eV, so beside a steep edge they take in its tail.", "The rest of the states lies in shells that aren't named, such as most elements' outer s, or in no orbital, as between the atoms. Most metals' empty p shells aren't projected on, so their neighbours' counts and shares take in part of that weight.", "The d shell of Sc is wide enough to take in part of the neighbours' states, so its weight in the filled states and at the Fermi level can be too high.", "These states are calculated without spin–orbit coupling, which would split Ir 5d."], "structure": {"cell": {"a": 6.573, "b": 4.076, "c": 9.594}, "sites": [["Sc", "2a", 0, 0, 0], ["Sc", "2b", 0.5, 0, 0.1559], ["Ni", "2a", 0, 0, 0.2818], ["Ir", "2b", 0.5, 0, 0.8689], ["Ga", "4c", 0.1912, 0, 0.7114], ["Ga", "4c", 0.2907, 0, 0.4398]], "relaxed_in": "r²SCAN", "starting_structure": "a calculated one from the Open Quantum Materials Database"}, "values": {"filled_shells": {"Sc 3d": {"electrons_per_atom": 1.8, "centre_eV": -2.1, "lower_mark_eV": -6.1, "upper_mark_eV": -0.2}, "Ni 3d": {"electrons_per_atom": 8.9, "centre_eV": -1.96, "lower_mark_eV": -3.1, "upper_mark_eV": -1.0}, "Ir 5d": {"electrons_per_atom": 8.1, "centre_eV": -2.94, "lower_mark_eV": -4.9, "upper_mark_eV": -1.2}, "Ga 4s": {"electrons_per_atom": 1.1, "centre_eV": -6.91, "lower_mark_eV": -9.6, "upper_mark_eV": -2.5}, "Ga 4p": {"electrons_per_atom": 2.4, "centre_eV": -3.33, "lower_mark_eV": -7.6, "upper_mark_eV": -0.6}}, "states_at_the_fermi_level_per_eV_per_atom": 0.5, "mean_states_per_eV_per_atom_in_ranges_from_the_fermi_level": {"−1.5 to 0 eV": 0.64, "−0.3 to 0 eV": 0.56, "0 to 0.3 eV": 0.43, "0 to 1.5 eV": 0.36}, "shares_at_the_fermi_level_percent": {"Sc 3d": 39, "Ga 4p": 31, "Ni 3d": 11, "Ir 5d": 10, "Ga 4s": 3, "the rest": 6}, "states_at_the_fermi_level_per_eV_per_atom_of_its_element": {"Sc 3d": 0.79, "Ni 3d": 0.42, "Ir 5d": 0.4, "Ga 4s": 0.032, "Ga 4p": 0.31}}, "ground_state": {"method": "r²SCAN", "program": "our DFT code", "energy_above_hull_meV_per_atom": 16, "magnetic_order": "none"}, "notes_on_the_results": {"notes": ["Within 1.5 eV of the Fermi level the density of states, per eV and atom and averaged over about 0.1 eV, is highest (0.85) at the lower end of that range. Within 1.5 eV of the Fermi level it is lowest (0.23) at +0.80 eV."]}, "run_times": {"this_property": ["Our DFT code, r²SCAN single point with density of states (8 atoms, 600 k-points, 3,240-point k-mesh for the density of states): 53 s on 16 vCPUs (AMD EPYC)."]}}